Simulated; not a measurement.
{"property": "core-level binding energies and their shifts (XPS)", "surface": "bare GaN(10-10)", "species": "MoF6 (molybdenum hexafluoride), adsorbed whole. Its Mo is bonded to 1 N of the surface; 3 of its F are each bonded to 1 Ga of the surface.", "structure_from": "r²SCAN+rVV10 in our DFT code relaxed it, after a search with a learned potential. It's the lowest structure found in which the adsorbate stays whole, and its reactions, which may lead lower, weren't searched for. In that functional it lies at -2.93 eV from the clean slab and the free adsorbate.", "series": ["Core levels after adsorption of compounds of Mo on bare GaN(10-10), changing the ligands", "Core levels after adsorption of the compounds MF6 on bare GaN(10-10), changing the central atom M", "Core levels after adsorption of MoF6 on the bare nonpolar faces of hexagonal semiconductors, changing the compound"], "slab": "The slab was cut from the bulk crystal, with 4 bilayers and a bare, relaxed back. The lowest 2 are held. Here its cell has 48 Ga, 48 N, Mo and 6 F in all, on 0.99 nm², which makes 1.01 of the added species per nm².", "definition": "A binding energy is the energy that takes one electron out of that atom's core shell, with the other electrons relaxed and the nuclei held, as in the main line of an X-ray photoelectron spectrum (XPS). It counts from the clean face's vacuum level, with the substrate's own lines held where they are on the clean face, as spectra are aligned in practice. A measured spectrum counts from the sample's Fermi level, and so lies several eV lower, so it's the distances between the lines here, the substrate's included, that compare with one. A shift is this line less the other, so that a positive one is a higher binding energy. Its initial-state part is the change in the depth of the shell's Kohn–Sham level without a hole, and its final-state part is the rest, which is negative where the hole is better screened. Satellites, multiplets and vibrations are left out.", "method": "Plane-wave PAW DFT in VASP 6.6.1, in r²SCAN, HSE06 and PBEsol, all on that one structure, with a cutoff of 450 eV, real-space projectors, Gaussian smearing of 0.05 eV, the Γ point, and the Coulomb kernel cut off across the vacuum. The PAW files are Ga_d, N_GW, Mo_sv and F. Each energy is the difference of two self-consistent total energies, with and without the hole (ΔSCF). The hole is spherical and has no spin, and the rest of the core is frozen. The runs have no spin. The electron leaves the slab. Our own classical correction turns the thin slab, with a hole in every cell, into a thick solid with one hole. It treats the hole as a charge in a layered dielectric (after Komsa and Pasquarello, Phys. Rev. Lett. 110, 095505, 2013), whose permittivity is the slab's own answer to a field in r²SCAN. With a hole the bands' fillings are held, with few or no empty bands, so VASP's warnings of too few bands and of their order are expected. The energy is minimised until a step gains under 3 meV, or for at most 16 steps (twice, if those still gain over 30), in PBEsol from the ground state's orbitals, and then in each other functional from the last one's. That aims at the state which grows out of the ground state, though where the hole pulls an empty level down, electrons can drift into it. Charges are Bader's, from critic2, and count the hole's own. They're only a rough guide to a shift, since a hole makes its atom's basin swell, and the border between two atoms of one element moves easily. So a species' gain of Bader electrons overstates what the hole draws from the slab, most of all where its atom is bonded to the surface. A bond here is a distance within about 0.4 Å of the sum of two covalent radii.", "scale": "", "known_errors": "Our lab check was on OH, water and small molecules on oxides, half of them on TiO₂. r²SCAN missed 14 measured shifts between two lines of one element in one sample by 0.30 eV on average, or 11% of their mean size (HSE06 by 0.31 eV and PBEsol by 0.29 eV), and by 1.1 at most, and had the right sign in 14 of the 14 of 0.2 eV or more. It missed 4 distances between lines of unlike elements by 0.34 eV on average, or 0.16% (HSE06 by 0.26 eV and PBEsol by 0.53 eV), and by 0.5 at most. That met our own marks. It had no case like this one, with such a species on this sort of substrate, so these values' errors may be larger. A transition metal's own line in a compound is less sure: r²SCAN missed 6 measured shifts of Ti, Cr, Fe and Co between gases by 0.45 eV on average, or 18% (HSE06 by 0.30 eV). The scale of Mo and Ga is set in a metallic crystal, and carries over to other materials less well. On such scales r²SCAN's binding energies of gases were off from measurements by -0.1 to +0.1 eV for Sn, -1.2 to -0.3 eV for Ti, -1.1 to -0.3 eV for Cr, +0.3 to +0.4 eV for Fe and +0.2 to +0.9 eV for Co (at most 0.3%), and no other element was tested. A distance between such a line and another element's has that error too, and shifts between like compounds should be surer. On the molecules by which we chose the PAW files, r²SCAN's shifts differed on average from those of all-electron PySCF, whose whole core relaxes, by 0.17 eV for Mo (3%; 4 molecules; 0.04 eV in the final-state part alone), 0.03 eV for F (3%; 8 molecules; 0.01 eV in the final-state part alone), 0.04 eV for Ga (2%; 4 molecules; 0.29 eV in the final-state part alone) and 0.04 eV for N (1%; 8 molecules; 0.02 eV in the final-state part alone). In tests on a few insulators and semiconductors, a line moved by 0.03 eV on average and 0.16 at most with the holes twice as far apart, at the same coverage (21 holes, in PBEsol); by 0.03 eV on average and 0.10 at most with a thicker slab (9 holes, in PBEsol); by 0.01 eV on average and 0.08 at most with a finer k-mesh (15 holes, in PBEsol); by 0.03 eV on average and 0.13 at most with a cutoff of 600 eV and exact projectors (9 holes, in r²SCAN). Between our thin slabs of one compound, the distance of the substrate's own lines from each other varies by up to about 0.4 eV (0.7 in SrTiO₃). No shift of a surface species from a free molecule was checked against measurements, and such a one also has the error of the face's vacuum level. The lines are for this coverage, and include the field of the species in the other cells. In three PBEsol tests outside metals, a quarter of the coverage moved a line by 0.14 to 0.37 eV, or 14 to 27% of the species' change to the vacuum level. A line also depends on its structure: bonds 0.02 Å shorter moved one molecule's Hf 4f by 0.22 eV.", "substrate": {"about": "Its own lines are of a hole on one atom near the clean slab's middle, which is only 5 Å under its outermost atoms, moved by their initial-state shifts to the mean of that element's atoms there.", "binding_energy_eV": {"Ga 2p3/2": {"r²SCAN": 1121.56, "HSE06": 1121.52, "PBEsol": 1121.49}, "N 1s": {"r²SCAN": 401.79, "HSE06": 401.79, "PBEsol": 402.08}}, "electronic_permittivity_in_the_slab's_middle_in_r²SCAN": 6.0, "change_of_the_vacuum_level_from_the_clean_face's_in_r²SCAN_eV": 0.96}, "lines": [{"line": "Mo 3d5/2", "atom": "Mo1", "which_is": "Mo in MoF6, bonded to 6 F, and to N of the surface", "atoms_like_it_with_itself": 1, "bond_lengths_ang": {"F": [1.82, 1.82, 1.85, 2.1, 2.11, 2.12], "surface N": [1.87]}, "height_over_the_clean_face's_outermost_heavy_atom_ang": 1.9, "doubt": "Its energy was slow to settle, probably as electrons drifted into a level that the hole pulls down. So every functional's value may include some or all of that transfer, and a measured line may be split, or lie higher. The functionals differ by over 1 eV, which is far more than usual.", "binding_energy_eV": {"r²SCAN": 237.97, "HSE06": 239.0, "PBEsol": 237.55}, "shifts": [{"from": "free MoF6's Mo bonded to 6 F", "eV": {"r²SCAN": -5.7, "HSE06": -5.83, "PBEsol": -5.36}, "initial-state_part_in_r²SCAN_eV": -2.09, "final-state_part_in_r²SCAN_eV": -3.61}], "in_r²SCAN": {"bader_charge_without_and_with_the_hole_e": [2.92, 2.53], "species'_gain_of_bader_electrons_with_the_hole": 0.91, "correction_for_the_hole's_images_already_included_eV": 3.02}}, {"line": "F 1s", "atom": "F2", "which_is": "F in MoF6, bonded to Mo, and to Ga of the surface", "atoms_like_it_with_itself": 2, "bond_lengths_ang": {"Mo": [2.11], "surface Ga": [2.04]}, "height_over_the_clean_face's_outermost_heavy_atom_ang": 1.6, "binding_energy_eV": {"r²SCAN": 689.55, "HSE06": 689.55, "PBEsol": 689.54}, "shifts": [{"from": "free MoF6's F bonded to Mo", "eV": {"r²SCAN": -3.59, "HSE06": -3.66, "PBEsol": -3.55}, "initial-state_part_in_r²SCAN_eV": -2.01, "final-state_part_in_r²SCAN_eV": -1.58}], "in_r²SCAN": {"bader_charge_without_and_with_the_hole_e": [-0.71, -0.03], "species'_gain_of_bader_electrons_with_the_hole": 0.26, "correction_for_the_hole's_images_already_included_eV": 3.3}}, {"line": "F 1s", "atom": "F3", "which_is": "F in MoF6, bonded to Mo, and to Ga of the surface", "atoms_like_it_with_itself": 1, "bond_lengths_ang": {"Mo": [2.1], "surface Ga": [1.95]}, "height_over_the_clean_face's_outermost_heavy_atom_ang": 1.6, "binding_energy_eV": {"r²SCAN": 690.23, "HSE06": 690.24, "PBEsol": 690.2}, "shifts": [{"from": "free MoF6's F bonded to Mo", "eV": {"r²SCAN": -2.91, "HSE06": -2.97, "PBEsol": -2.9}, "initial-state_part_in_r²SCAN_eV": -1.46, "final-state_part_in_r²SCAN_eV": -1.45}], "in_r²SCAN": {"bader_charge_without_and_with_the_hole_e": [-0.71, -0.02], "species'_gain_of_bader_electrons_with_the_hole": 0.28, "correction_for_the_hole's_images_already_included_eV": 3.28}}, {"line": "F 1s", "atom": "F4", "which_is": "F in MoF6, bonded to Mo", "atoms_like_it_with_itself": 1, "bond_lengths_ang": {"Mo": [1.85]}, "height_over_the_clean_face's_outermost_heavy_atom_ang": 3.6, "doubt": "Its energy was slow to settle, probably as electrons drifted into a level that the hole pulls down. So every functional's value may include some or all of that transfer, and a measured line may be split, or lie higher. ", "binding_energy_eV": {"r²SCAN": 689.11, "HSE06": 689.2, "PBEsol": 689.15}, "shifts": [{"from": "free MoF6's F bonded to Mo", "eV": {"r²SCAN": -4.03, "HSE06": -4.01, "PBEsol": -3.95}, "initial-state_part_in_r²SCAN_eV": -1.93, "final-state_part_in_r²SCAN_eV": -2.1}], "in_r²SCAN": {"bader_charge_without_and_with_the_hole_e": [-0.54, 0.06], "species'_gain_of_bader_electrons_with_the_hole": 0.55, "correction_for_the_hole's_images_already_included_eV": 3.56}}, {"line": "F 1s", "atom": "F5", "which_is": "F in MoF6, bonded to Mo", "atoms_like_it_with_itself": 2, "bond_lengths_ang": {"Mo": [1.82]}, "height_over_the_clean_face's_outermost_heavy_atom_ang": 2.4, "doubt": "Its energy was slow to settle, probably as electrons drifted into a level that the hole pulls down. So every functional's value may include some or all of that transfer, and a measured line may be split, or lie higher. ", "binding_energy_eV": {"r²SCAN": 689.95, "HSE06": 690.04, "PBEsol": 689.96}, "shifts": [{"from": "free MoF6's F bonded to Mo", "eV": {"r²SCAN": -3.19, "HSE06": -3.17, "PBEsol": -3.14}, "initial-state_part_in_r²SCAN_eV": -1.12, "final-state_part_in_r²SCAN_eV": -2.07}], "in_r²SCAN": {"bader_charge_without_and_with_the_hole_e": [-0.53, 0.05], "species'_gain_of_bader_electrons_with_the_hole": 0.44, "correction_for_the_hole's_images_already_included_eV": 3.36}}, {"line": "Ga 2p3/2", "atom": "Ga6", "which_is": "surface Ga bonded to 3 N, and to 2 F of the species", "atoms_like_it_with_itself": 1, "bond_lengths_ang": {"N": [1.91, 1.91, 2.04], "species F": [2.03, 2.04]}, "height_over_the_clean_face's_outermost_heavy_atom_ang": 0.0, "binding_energy_eV": {"r²SCAN": 1122.81, "HSE06": 1122.93, "PBEsol": 1122.59}, "shifts": [{"from": "the substrate's own line", "eV": {"r²SCAN": 1.25, "HSE06": 1.41, "PBEsol": 1.1}, "initial-state_part_in_r²SCAN_eV": 0.85, "final-state_part_in_r²SCAN_eV": 0.4}], "in_r²SCAN": {"bader_charge_without_and_with_the_hole_e": [1.78, 2.09], "correction_for_the_hole's_images_already_included_eV": 3.12}}, {"line": "N 1s", "atom": "N7", "which_is": "surface N bonded to 3 Ga, and to Mo of the species", "atoms_like_it_with_itself": 1, "bond_lengths_ang": {"Ga": [2.04, 2.04, 2.05], "species Mo": [1.87]}, "height_over_the_clean_face's_outermost_heavy_atom_ang": 0.1, "doubt": "Its energy was slow to settle, probably as electrons drifted into a level that the hole pulls down. So every functional's value may include some or all of that transfer, and a measured line may be split, or lie higher. ", "binding_energy_eV": {"r²SCAN": 402.71, "HSE06": 402.94, "PBEsol": 402.86}, "shifts": [{"from": "the substrate's own line", "eV": {"r²SCAN": 0.92, "HSE06": 1.15, "PBEsol": 0.78}, "initial-state_part_in_r²SCAN_eV": 0.93, "final-state_part_in_r²SCAN_eV": -0.01}], "in_r²SCAN": {"bader_charge_without_and_with_the_hole_e": [-1.39, -1.23], "correction_for_the_hole's_images_already_included_eV": 3.22}}, {"line": "Ga 2p3/2", "atom": "Ga8", "which_is": "surface Ga bonded to 3 N, and to F of the species", "atoms_like_it_with_itself": 1, "bond_lengths_ang": {"N": [1.84, 1.94, 1.94], "species F": [1.95]}, "height_over_the_clean_face's_outermost_heavy_atom_ang": -0.1, "binding_energy_eV": {"r²SCAN": 1122.02, "HSE06": 1122.05, "PBEsol": 1121.91}, "shifts": [{"from": "the substrate's own line", "eV": {"r²SCAN": 0.46, "HSE06": 0.53, "PBEsol": 0.42}, "initial-state_part_in_r²SCAN_eV": 0.17, "final-state_part_in_r²SCAN_eV": 0.29}], "in_r²SCAN": {"bader_charge_without_and_with_the_hole_e": [1.68, 2.01], "correction_for_the_hole's_images_already_included_eV": 3.09}}], "agreement_of_the_functionals": {"shifts_whose_sign_they_agree_on": 8, "shifts_whose_sign_they_disagree_on": 0, "their_mean_span": "0.20 eV, or 7% of the shifts' mean size"}, "clean_face's_top_atoms'_binding_energies_in_r²SCAN_eV": ["N bonded to 3 Ga, 0.0 Å deep: 400.98", "Ga bonded to 3 N, 0.3 Å deep: 1122.21", "Ga bonded to 4 N, 0.8 Å deep: 1121.22", "N bonded to 4 Ga, 0.9 Å deep: 402.21"], "structure": {"about": "In Å, with z along the outward normal. The atoms with lines are numbered, and the rest of the species and the slab's nearest atoms follow.", "cell_ang": [[10.845, 0.0, 0.0], [-4.937, 9.095, 0.0], [0.0, 0.0, 23.0]], "atoms": ["Mo1 0.00 0.00 0.00", "F2 -0.21 -2.08 -0.32", "F3 -0.98 1.81 -0.38", "F4 0.40 -0.72 1.66", "F5 1.17 1.33 0.43", "Ga6 1.05 -1.93 -1.91", "N7 0.08 -0.14 -1.87", "Ga8 -1.50 2.76 -2.01", "F 1.86 -0.96 -0.32", "F -1.75 -0.25 0.43", "N -2.37 4.37 -1.94", "N -0.03 -3.21 -2.84", "N 2.71 -1.72 -2.84", "N -2.53 1.34 -2.84", "N 0.25 2.85 -2.84", "Ga -1.71 -0.38 -2.84", "Ga 1.25 1.22 -2.84", "Ga 3.72 -0.26 -2.15", "Ga -1.80 -3.26 -2.15", "N 2.89 1.35 -1.98", "N -2.70 -1.69 -1.98", "Ga -4.05 4.16 -2.75", "Ga -1.28 5.66 -2.75", "Ga -2.85 1.94 -4.71", "Ga -0.07 3.45 -4.71", "Ga 1.28 4.31 -2.18", "Ga -4.31 1.28 -2.18", "Ga -0.35 -2.63 -4.70", "Ga 2.40 -1.13 -4.70", "N -1.28 -0.92 -4.67", "N 1.47 0.58 -4.67"]}, "run_times": ["the ground state of a slab in VASP, in PBEsol and then r²SCAN and then HSE06, with its answer to a field (103 atoms): 1,846 s on 16 vCPUs (AMD EPYC).", "a core hole of a slab in VASP, in PBEsol and then r²SCAN and then HSE06, 8 runs (103 atoms): 1,251 to 2,067 s each on 16 vCPUs (AMD EPYC, Intel Xeon).", "a core hole of a slab in VASP, in r²SCAN and then HSE06 (103 atoms): 1,374 s on 16 vCPUs (Intel Xeon)."]}